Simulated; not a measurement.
{"formula": "KNaGe2Br6", "space_group": "C2/c", "property": "electric field gradients and quadrupole couplings", "method": {"name": "r²SCAN+rVV10", "program": "dft", "known_error": "In our tests on 74 crystals, 83 quadrupole couplings of various elements lay typically 10% from the measured ones, and within 25% four times in five, though small ones can be far off."}, "notes": ["The gradients are for atoms at rest. Vzz is the tensor's principal value of largest size. A coupling is the size of eQVzz/h, for the isotope's tabulated quadrupole moment Q (Stone, IAEA, INDC(NDS)-0833, 2021). A site's number counts its element's sites in the structure's order.", "The remaining notes are on the crystal's structure and ground state.", "The gap of a halide in r²SCAN+rVV10 is typically 25 to 35% too narrow, by our tests."], "caution": "The crystal's structure or ground state is in some doubt; see the notes after the results.", "structure": {"cell": {"a": 13.448, "b": 11.96, "c": 8.353, "beta": 114.28}, "sites": [["K", "4e", 0, 0.0172, 0.25], ["Na", "4e", 0, 0.6769, 0.25], ["Ge", "8f", 0.1442, 0.3375, 0.2479], ["Br", "8f", 0.1528, 0.1734, 0.596], ["Br", "8f", 0.1436, 0.479, 1.0262], ["Br", "8f", 0.1358, 0.1684, 0.0585]], "relaxed_in": "r²SCAN+rVV10", "starting_structure": "a calculated one from the Alexandria database"}, "values": {"sites": {"K": {"Vzz_1e21_V_per_m2": -0.26, "asymmetry": 0.41, "isotope": "39K", "quadrupole_coupling_size_MHz": 0.374, "highest_NQR_line_MHz": 0.192}, "Na": {"Vzz_1e21_V_per_m2": 0.76, "asymmetry": 0.6, "isotope": "23Na", "quadrupole_coupling_size_MHz": 1.92, "highest_NQR_line_MHz": 1.02}, "Ge": {"Vzz_1e21_V_per_m2": -6.83, "asymmetry": 0.26, "isotope": "73Ge", "quadrupole_coupling_size_MHz": 32.4, "highest_NQR_line_MHz": 5.37}, "Br1": {"Vzz_1e21_V_per_m2": 29.7, "asymmetry": 0.08, "Vzz_axis": "towards a neighbouring Ge", "isotope": "79Br", "quadrupole_coupling_size_MHz": 222, "highest_NQR_line_MHz": 111}, "Br2": {"Vzz_1e21_V_per_m2": 32.6, "asymmetry": 0.31, "Vzz_axis": "towards a neighbouring Ge", "isotope": "79Br", "quadrupole_coupling_size_MHz": 243, "highest_NQR_line_MHz": 123}, "Br3": {"Vzz_1e21_V_per_m2": 26.7, "asymmetry": 0.23, "Vzz_axis": "towards a neighbouring Ge", "isotope": "79Br", "quadrupole_coupling_size_MHz": 200, "highest_NQR_line_MHz": 101}}}, "ground_state": {"method": "r²SCAN+rVV10", "program": "dft", "energy_above_hull_meV_per_atom": 48, "magnetic_order": "none"}, "notes_on_the_results": {"notes": ["By Löwdin's projections, Br1's p orbital along the axis of Vzz holds 1.58 electrons, and the two across it 1.91 each on average; Br2's p orbital along the axis of Vzz holds 1.55 electrons, and the two across it 1.92 each on average; Br3's p orbital along the axis of Vzz holds 1.62 electrons, and the two across it 1.92 each on average. These counts move charge from anions to cations, so they compare only between sites with like neighbours, and to about 0.03 electron. In our tests such counts followed large changes of a gradient, but not always those of about 10%.", "The remaining notes are on the crystal's structure and ground state.", "The crystal's relaxation moved far from the starting structure."]}, "run_times": {"this_property": ["r²SCAN+rVV10 single point with electric field gradients (20 atoms, 75 k-points): 16 s on 16 vCPUs (Intel Xeon).", "r²SCAN+rVV10 single point (20 atoms, 75 k-points): 17 s on 16 vCPUs (Intel Xeon).", "Together these used 8.8 vCPU-minutes."]}}